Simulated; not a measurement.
{"formula": "Sc3Ni5Ga6", "space_group": "Pmmn", "property": "orbital make-up of the electronic states", "method": {"name": "r²SCAN, with Löwdin's projections of the states", "program": "our DFT code", "known_error": "In our tests on 61 crystals, our DFT code and VASP agreed within 0.05 eV on a centre and 1 point on a share nine times in ten, but another choice of orbitals often changes a share by 10 to 60% of itself, and typically moves a centre by 0.1 eV, or by 0.3 for an early metal's d and 0.7 for a metal's p."}, "notes": ["Our DFT code projects the states on free atoms' orbitals, made orthogonal by Löwdin's method, and our own script averages over energy, so counts and shares are approximate.", "A shell's centre is the mean energy of the middle 80% of its filled states, over all its element's atoms, and its marks are the means around their 10% and 90% points. Its count includes its share of the bonds, so a formally empty shell has one too.", "Energies are from the Fermi level, and states are counted down to −12 eV, or −17 for Sc 3d, Ga 4s and Ga 4p. A shell may have gaps between its marks, so its centre is a mean and needn't be a level. Weight in a distant band can pull a mark far out, and the centre too.", "Densities of states are of both spins, and are converged to about 5%, except beside narrow peaks and in dips. Those at the Fermi level are averaged over about 0.1 eV, so beside a steep edge they take in its tail.", "The rest of the states lies in shells that aren't named, such as most elements' outer s, or in no orbital, as between the atoms. Most metals' empty p shells aren't projected on, so their neighbours' counts and shares take in part of that weight.", "The d shell of Sc is wide enough to take in part of the neighbours' states, so its weight in the filled states and at the Fermi level can be too high."], "values": {"filled_shells": {"Sc 3d": {"electrons_per_atom": 1.9, "centre_eV": -2.18, "lower_mark_eV": -6.0, "upper_mark_eV": -0.3}, "Ni 3d": {"electrons_per_atom": 8.9, "centre_eV": -2.01, "lower_mark_eV": -3.3, "upper_mark_eV": -1.0}, "Ga 4s": {"electrons_per_atom": 1.1, "centre_eV": -7.0, "lower_mark_eV": -9.8, "upper_mark_eV": -2.9}, "Ga 4p": {"electrons_per_atom": 2.5, "centre_eV": -3.43, "lower_mark_eV": -7.6, "upper_mark_eV": -0.6}}, "states_at_the_fermi_level_per_eV_per_atom": 0.55, "mean_states_per_eV_per_atom_in_ranges_from_the_fermi_level": {"−1.5 to 0 eV": 0.82, "−0.3 to 0 eV": 0.58, "0 to 0.3 eV": 0.45, "0 to 1.5 eV": 0.49}, "shares_at_the_fermi_level_percent": {"Ni 3d": 32, "Ga 4p": 30, "Sc 3d": 27, "Ga 4s": 3, "the rest": 8}, "states_at_the_fermi_level_per_eV_per_atom_of_its_element": {"Sc 3d": 0.7, "Ni 3d": 0.49, "Ga 4s": 0.036, "Ga 4p": 0.38}}, "structure": {"origin_choice": 2, "cell": {"a": 3.994, "b": 11.719, "c": 8.709}, "sites": [["Sc", "2a", 0.25, 0.25, 0.2354], ["Sc", "4e", 0.25, 0.5441, 0.252], ["Ni", "2a", 0.25, 0.25, 0.7192], ["Ni", "4e", 0.25, 0.1373, 0.9587], ["Ni", "4e", 0.25, 0.5999, 0.6378], ["Ga", "2b", 0.25, 0.75, 0.0953], ["Ga", "2b", 0.25, 0.75, 0.4517], ["Ga", "4e", 0.25, 0.0945, 0.5207], ["Ga", "4e", 0.25, 0.5729, 0.9111]], "relaxed_in": "r²SCAN", "starting_structure": "a calculated one from the Alexandria database"}, "ground_state": {"method": "r²SCAN", "program": "our DFT code", "energy_above_hull_meV_per_atom": 30, "magnetic_order": "none"}, "notes_on_the_results": {"notes": ["Within 1.5 eV of the Fermi level the density of states, per eV and atom and averaged over about 0.1 eV, is highest (2.04) at the lower end of that range. Within 1.5 eV of the Fermi level it is lowest (0.37) at +0.30 eV."]}, "run_times": {"this_property": ["Our DFT code, r²SCAN single point with density of states (28 atoms, 108 k-points, 816-point k-mesh for the density of states): 6.1 min on 16 vCPUs (Intel Xeon)."]}}